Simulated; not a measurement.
{"formula": "NaFe2O3", "space_group": "P2_1/m", "property": "Bader charges", "method": {"name": "r²SCAN+U (U = 2.5 eV on Fe), with Bader's analysis of the density", "program": "our DFT code", "known_error": "In our tests on over 100 crystals, our DFT code's and VASP's mean charges of an element differed by 0.01 e in the median, and by about 0.3 e at most, in perchlorates, where our DFT code's match a calculation with all the electrons."}, "notes": ["Sites are numbered by element in the order of the structure's list, and are given only where an element's atoms differ by 0.05 e or more.", "A Bader charge is not an oxidation state: in a salt it's usually smaller, and in an alloy it also counts how the atoms share the space.", "Our own script averages the atoms' charges, and gives any maximum of the density on a bond between two like atoms of a non-metal or metalloid to those atoms.", "The remaining notes are on the crystal's structure and ground state.", "In our tests on oxides, the gap in r²SCAN with a U missed measured ones by 0.5 eV on average, and was about as often too wide as too narrow.", "r²SCAN+U can choose the wrong magnetic order, or give one to a crystal that really has none.", "With a U, an order of the d orbitals can distort a crystal far more than it really does."], "caution": "The crystal's structure or ground state is in some doubt; see the notes after the results.", "values": {"mean_charges_e": {"Na": 0.86, "Fe": 1.64, "O": -1.38}, "charges_of_unlike_sites_e": {"Fe1": 1.86, "Fe2": 1.42}, "mean_basin_volumes_Å3": {"Na": 7.6, "Fe": 8.6, "O": 12.8}}, "structure": {"cell": {"a": 5.401, "b": 3.051, "c": 7.703, "beta": 90.55}, "sites": [["Na", "2e", 0.2448, 0.25, 0.0037], ["Fe", "2e", 0.591, 0.25, 0.3296], ["Fe", "2e", 0.912, 0.25, 0.6657], ["O", "2e", 0.275, 0.25, 0.4964], ["O", "2e", 0.5671, 0.25, 0.7981], ["O", "2e", 0.9082, 0.25, 0.2096]], "relaxed_in": "r²SCAN+U (U = 2.5 eV on Fe)", "starting_structure": "a calculated one from the Materials Project"}, "ground_state": {"method": "r²SCAN+U", "program": "our DFT code", "energy_above_hull_meV_per_atom": 15, "magnetic_order": "ferrimagnetic"}, "notes_on_the_results": {"notes": ["The remaining notes are on the crystal's structure and ground state.", "The crystal's relaxation began in space group P-3m1 with 6 atoms in the primitive cell, and didn't keep that symmetry.", "The lowest calculated mixture of competing phases rests on the fitted energy of Fe, with which that metal's compounds are usually off by 0.1 eV for each of its atoms, and seldom by over 0.3. Alloys and other metal-rich compounds of Fe are left out in r²SCAN+U, and one of them might lower the mixture.", "Against the structure on which the magnetic orders were first compared, the lowest one's relaxation strains the crystal by up to 2.0% and shifts atoms by up to 0.21 Å."]}, "run_times": {"this_property": ["Our DFT code, r²SCAN+U single point with Bader charges (12 atoms, 288 k-points, spin-polarised): 28 s on 16 vCPUs (AMD EPYC)."]}}